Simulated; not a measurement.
{"formula": "K3Sc2HfTe6", "space_group": "C2/m", "property": "electric field gradients and quadrupole couplings", "method": {"name": "r²SCAN+rVV10", "program": "dft", "known_error": "In our tests on 74 crystals, 83 quadrupole couplings of various elements lay typically 10% from the measured ones, and within 25% four times in five, though small ones can be far off."}, "notes": ["The gradients are for atoms at rest. Vzz is the tensor's principal value of largest size. A coupling is the size of eQVzz/h, for the isotope's tabulated quadrupole moment Q (Stone, IAEA, INDC(NDS)-0833, 2021). A site's number counts its element's sites in the structure's order.", "Spin–orbit coupling is left out, which can move the gradients at and beside Hf and Te. In our tests it moved some heavy elements' by next to nothing, and Bi's in Bi₂Se₃ by over half."], "values": {"sites": {"K1": {"Vzz_1e21_V_per_m2": -1.26, "asymmetry": 0.2, "isotope": "39K", "quadrupole_coupling_size_MHz": 1.83, "highest_NQR_line_MHz": 0.923}, "K2": {"Vzz_1e21_V_per_m2": -1.24, "asymmetry": 0.08, "isotope": "39K", "quadrupole_coupling_size_MHz": 1.81, "highest_NQR_line_MHz": 0.907}, "Sc": {"Vzz_1e21_V_per_m2": -0.7, "asymmetry": 0.02, "Vzz_axis": "at 55° to its shortest bond (to Te)", "isotope": "45Sc", "quadrupole_coupling_size_MHz": 3.72, "highest_NQR_line_MHz": 0.797}, "Hf": {"Vzz_1e21_V_per_m2": -3.4, "asymmetry": 0.04, "isotope": "177Hf", "quadrupole_coupling_size_MHz": 277, "highest_NQR_line_MHz": 59.4}, "Te1": {"Vzz_1e21_V_per_m2": 3.42, "asymmetry": 0.53}, "Te2": {"Vzz_1e21_V_per_m2": 3.37, "asymmetry": 0.55}}}, "structure": {"cell": {"a": 7.321, "b": 12.682, "c": 8.481, "beta": 106.73}, "sites": [["K", "2a", 0, 0, 0], ["K", "4g", 0, 0.3317, 0], ["Sc", "4h", 0, 0.1664, 0.5], ["Hf", "2d", 0, 0.5, 0.5], ["Te", "4i", 0.2383, 0, 0.703], ["Te", "8j", 0.2322, 0.3352, 0.7023]], "relaxed_in": "r²SCAN+rVV10", "starting_structure": "a calculated one from the Alexandria database"}, "ground_state": {"method": "r²SCAN+rVV10", "program": "dft", "energy_above_hull_meV_per_atom": 16, "magnetic_order": "none"}, "notes_on_the_results": {"notes": ["At K1, K2, Hf, Te1 and Te2, a coarser mesh of k-points may change the gradient by up to a quarter, or by 0.04 × 10²¹ V/m² where it is small.", "The remaining notes are on the crystal's structure and ground state.", "The ground state's Fermi level lies about 0.3 eV above a gap of about 1.0 eV, with 1 electron between them for every 12 atoms."]}, "run_times": {"this_property": ["r²SCAN+rVV10 single point with electric field gradients, 2 runs (12 atoms): 32 s (240 k-points) and 65 s (567 k-points) on 16 vCPUs (Intel Xeon)."]}}